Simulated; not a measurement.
{"material": "amorphous Ti₀.₈B₀.₂O₁.₉ on GaN", "family": "amorphous insulators on GaN and silicon carbide", "design": {"channel": "GaN", "host": "Ti", "guest": "B", "share": 0.2, "nitrogen": 0}, "what": "one periodic stack of amorphous Ti₀.₈B₀.₂O₁.₉ and GaN(0001), with two interfaces", "formula": "Ga120Ti32B8H18N120O85", "method": "Quenched from the melt with the learned potential PET-MAD, and partly relaxed in r²SCAN with the channel's inner planes held. The barriers use this stack's line-up, HSE06 edges for the channel, and dielectric-dependent PBE0 edges for the vibrating glass. The channel is two mirrored halves, whose backs are capped with hydrogen and face each other across a gap.", "check_against_measurements": {"summary": "Barriers for holes were compared with 18 photoemission values from three groups, mostly of simple oxides on GaN. A change of insulator within one group's values was 0.63 eV off, against 1.03 eV for predicting no change, but among the metal oxides alone it was hardly better than predicting no change. Barriers for electrons failed the same check (1.6 eV off, no better than no change), and oxynitrides, the interface's own dipole and the other properties are unchecked.", "properties": {"barrier for holes": {"bar": "missed, with an error in a change of 0.63 eV, where 0.5 was allowed and predicting no change gives 1.03", "least_change_taken_as_resolved": "0.65 eV"}}, "failed": {"barrier for electrons": "an error in a change of 1.63 eV, against a bar of 0.50 and 1.60 for predicting no change"}}, "known_limit": "Against 12 measured cases on GaN and SiC, ten of this method's conduction edges were within about 0.8 eV, as often high as low. MgO's was about 3 eV too low, and that of an oxide of Al and Ti 1.5 eV too high. So a change in the barrier for electrons between insulators was no better than predicting none.", "caveats": ["By our own rule, a cell is partly crystallised if its cations' strongest Bragg peak is over half a perfect crystal's. Glassy ones have 0.15 to 0.4 of it, and some lie between.", "The hybrid's gaps of these glasses can miss those of real films by about 2 eV either way. Silica's is 9.9 eV against a measured 8.9 (Afanas'ev and Stesmans, 2000), and MgO's barriers on GaN are 2.3 eV for holes and 0.1 for electrons, against a measured 1.2 and 2.8 (Supardan and colleagues, 2019)."], "against_photoemission": "This very pair wasn't compared. In the check's TiO₂ on GaN, the insulator's conduction edge over the channel's valence edge is 0.53 eV above one group's measured value, and the barrier for holes is 0.34 eV above one group's measured value. This design may miss by another amount.", "quench_ps": 13.8, "partly_crystallised": false, "strongest_bragg_peak_of_the_cations": 0.196, "barriers_ev": {"electrons": 1.109, "holes": 0.963}, "r2scan_gap_at_one_k_point_ev": 2.346, "largest_force_left_ev_angstrom": 0.417, "structure_from_learned_potential": {"lattice_angstrom": [[9.567, 5.524, 0.0], [-9.567, 5.524, 0.0], [0.0, 0.0, 46.064]], "sites_fractional": [["Ga", 0.9955, 0.4981, 0.604], ["Ga", 0.1624, 0.8306, 0.6097], ["Ga", 0.9972, 0.0016, 0.6085], ["Ga", 0.1612, 0.3369, 0.6067], ["Ga", 0.3318, 0.6691, 0.6088], ["Ga", 0.3278, 0.171, 0.607], ["Ga", 0.4975, 0.5035, 0.6103], ["Ga", 0.6641, 0.8378, 0.6095], ["Ga", 0.4964, 0.9999, 0.6078], ["Ga", 0.6649, 0.333, 0.6084], ["Ga", 0.8313, 0.6653, 0.608], ["Ga", 0.8307, 0.1679, 0.6112], ["N", 0.1657, 0.6682, 0.5939], ["N", 0.3271, 0.0019, 0.5959], ["N", 0.1635, 0.1694, 0.5934], ["N", 0.331, 0.5019, 0.5955], ["N", 0.498, 0.8341, 0.5942], ["N", 0.4972, 0.336, 0.5957], ["N", 0.6653, 0.67, 0.5962], ["N", 0.8323, 0.0032, 0.5955], ["N", 0.6645, 0.1656, 0.5953], ["N", 0.8267, 0.498, 0.5932], ["N", 0.9989, 0.8356, 0.5955], ["N", 0.9931, 0.3289, 0.5935], ["Ga", 0.1676, 0.6677, 0.5521], ["Ga", 0.3322, 0.9998, 0.5529], ["Ga", 0.166, 0.1666, 0.5519], ["Ga", 0.3333, 0.5006, 0.5528], ["Ga", 0.5001, 0.8333, 0.5525], ["Ga", 0.5001, 0.3342, 0.5529], ["Ga", 0.6665, 0.6675, 0.5533], ["Ga", 0.8332, 0.0009, 0.5532], ["Ga", 0.6673, 0.1666, 0.5529], ["Ga", 0.8318, 0.4996, 0.5517], ["Ga", 0.0003, 0.8339, 0.5529], ["Ga", 0.9985, 0.3314, 0.5519], ["N", 0.0, 0.5, 0.5388], ["N", 0.1667, 0.8333, 0.5388], ["N", 0.0, 0.0, 0.5388], ["N", 0.1667, 0.3333, 0.5388], ["N", 0.3333, 0.6667, 0.5388], ["N", 0.3333, 0.1667, 0.5388], ["N", 0.5, 0.5, 0.5388], ["N", 0.6667, 0.8333, 0.5388], ["N", 0.5, 0.0, 0.5388], ["N", 0.6667, 0.3333, 0.5388], ["N", 0.8333, 0.6667, 0.5388], ["N", 0.8333, 0.1667, 0.5388], ["Ga", 0.0, 0.5, 0.4963], ["Ga", 0.1667, 0.8333, 0.4963], ["Ga", 0.0, 0.0, 0.4963], ["Ga", 0.1667, 0.3333, 0.4963], ["Ga", 0.3333, 0.6667, 0.4963], ["Ga", 0.3333, 0.1667, 0.4963], ["Ga", 0.5, 0.5, 0.4963], ["Ga", 0.6667, 0.8333, 0.4963], ["Ga", 0.5, 0.0, 0.4963], ["Ga", 0.6667, 0.3333, 0.4963], ["Ga", 0.8333, 0.6667, 0.4963], ["Ga", 0.8333, 0.1667, 0.4963], ["N", 0.1667, 0.6667, 0.4824], ["N", 0.3333, 1.0, 0.4824], ["N", 0.1667, 0.1667, 0.4824], ["N", 0.3333, 0.5, 0.4824], ["N", 0.5, 0.8333, 0.4824], ["N", 0.5, 0.3333, 0.4824], ["N", 0.6667, 0.6667, 0.4824], ["N", 0.8333, 1.0, 0.4824], ["N", 0.6667, 0.1667, 0.4824], ["N", 0.8333, 0.5, 0.4824], ["N", 0.0, 0.8333, 0.4824], ["N", 1.0, 0.3333, 0.4824], ["Ga", 0.1667, 0.6667, 0.44], ["Ga", 0.3333, 1.0, 0.44], ["Ga", 0.1667, 0.1667, 0.44], ["Ga", 0.3333, 0.5, 0.44], ["Ga", 0.5, 0.8333, 0.44], ["Ga", 0.5, 0.3333, 0.44], ["Ga", 0.6667, 0.6667, 0.44], ["Ga", 0.8333, 1.0, 0.44], ["Ga", 0.6667, 0.1667, 0.44], ["Ga", 0.8333, 0.5, 0.44], ["Ga", 0.0, 0.8333, 0.44], ["Ga", 1.0, 0.3333, 0.44], ["N", 0.0, 0.5, 0.4261], ["N", 0.1667, 0.8333, 0.4261], ["N", 0.0, 0.0, 0.4261], ["N", 0.1667, 0.3333, 0.4261], ["N", 0.3333, 0.6667, 0.4261], ["N", 0.3333, 0.1667, 0.4261], ["N", 0.5, 0.5, 0.4261], ["N", 0.6667, 0.8333, 0.4261], ["N", 0.5, 0.0, 0.4261], ["N", 0.6667, 0.3333, 0.4261], ["N", 0.8333, 0.6667, 0.4261], ["N", 0.8333, 0.1667, 0.4261], ["Ga", 0.0, 0.5, 0.3836], ["Ga", 0.1667, 0.8333, 0.3836], ["Ga", 0.0, 0.0, 0.3836], ["Ga", 0.1667, 0.3333, 0.3836], ["Ga", 0.3333, 0.6667, 0.3836], ["Ga", 0.3333, 0.1667, 0.3836], ["Ga", 0.5, 0.5, 0.3836], ["Ga", 0.6667, 0.8333, 0.3836], ["Ga", 0.5, 0.0, 0.3836], ["Ga", 0.6667, 0.3333, 0.3836], ["Ga", 0.8333, 0.6667, 0.3836], ["Ga", 0.8333, 0.1667, 0.3836], ["N", 0.1667, 0.6667, 0.3697], ["N", 0.3333, 1.0, 0.3697], ["N", 0.1667, 0.1667, 0.3697], ["N", 0.3333, 0.5, 0.3697], ["N", 0.5, 0.8333, 0.3697], ["N", 0.5, 0.3333, 0.3697], ["N", 0.6667, 0.6667, 0.3697], ["N", 0.8333, 1.0, 0.3697], ["N", 0.6667, 0.1667, 0.3697], ["N", 0.8333, 0.5, 0.3697], ["N", 0.0, 0.8333, 0.3697], ["N", 1.0, 0.3333, 0.3697], ["H", 0.3333, 1.0, 0.3475], ["H", 0.1667, 0.1667, 0.3475], ["H", 0.3333, 0.5, 0.3475], ["H", 0.5, 0.8333, 0.3475], ["H", 0.6667, 0.6667, 0.3475], ["H", 0.6667, 0.1667, 0.3475], ["H", 0.8333, 0.5, 0.3475], ["H", 0.0, 0.8333, 0.3475], ["H", 1.0, 0.3333, 0.3475], ["Ga", 0.9962, 0.5004, 0.0001], ["Ga", 0.1639, 0.8367, 0.9991], ["Ga", 0.9968, 0.0019, 0.0017], ["Ga", 0.1627, 0.3344, 0.0017], ["Ga", 0.3292, 0.6636, 0.0005], ["Ga", 0.332, 0.1698, 0.0007], ["Ga", 0.4926, 0.4986, 0.0006], ["Ga", 0.6622, 0.8367, 0.001], ["Ga", 0.497, 0.0008, 0.9997], ["Ga", 0.6632, 0.3307, 0.0001], ["Ga", 0.8269, 0.6637, 0.9985], ["Ga", 0.8284, 0.1684, 0.0012], ["N", 0.163, 0.6697, 0.0129], ["N", 0.3302, 0.0012, 0.0139], ["N", 0.1643, 0.1676, 0.0148], ["N", 0.3285, 0.4978, 0.0157], ["N", 0.4935, 0.8329, 0.014], ["N", 0.4988, 0.3341, 0.0141], ["N", 0.6626, 0.6676, 0.0127], ["N", 0.8314, 0.0023, 0.0146], ["N", 0.6632, 0.1662, 0.0147], ["N", 0.8283, 0.5004, 0.0139], ["N", 0.9929, 0.8312, 0.0129], ["N", 0.9963, 0.3352, 0.0146], ["Ga", 0.1663, 0.6672, 0.0558], ["Ga", 0.3332, 0.0001, 0.0561], ["Ga", 0.1669, 0.1671, 0.0568], ["Ga", 0.333, 0.4997, 0.0571], ["Ga", 0.4989, 0.8334, 0.0563], ["Ga", 0.5002, 0.3334, 0.0563], ["Ga", 0.6666, 0.6667, 0.0558], ["Ga", 0.8333, 0.0006, 0.0567], ["Ga", 0.6662, 0.1667, 0.0566], ["Ga", 0.8326, 0.5, 0.0561], ["Ga", 0.9989, 0.8324, 0.0559], ["Ga", 0.9997, 0.3338, 0.0566], ["N", 0.0, 0.5, 0.0703], ["N", 0.1667, 0.8333, 0.0703], ["N", 0.0, 0.0, 0.0703], ["N", 0.1667, 0.3333, 0.0703], ["N", 0.3333, 0.6667, 0.0703], ["N", 0.3333, 0.1667, 0.0703], ["N", 0.5, 0.5, 0.0703], ["N", 0.6667, 0.8333, 0.0703], ["N", 0.5, 0.0, 0.0703], ["N", 0.6667, 0.3333, 0.0703], ["N", 0.8333, 0.6667, 0.0703], ["N", 0.8333, 0.1667, 0.0703], ["Ga", 0.0, 0.5, 0.1128], ["Ga", 0.1667, 0.8333, 0.1128], ["Ga", 0.0, 0.0, 0.1128], ["Ga", 0.1667, 0.3333, 0.1128], ["Ga", 0.3333, 0.6667, 0.1128], ["Ga", 0.3333, 0.1667, 0.1128], ["Ga", 0.5, 0.5, 0.1128], ["Ga", 0.6667, 0.8333, 0.1128], ["Ga", 0.5, 0.0, 0.1128], ["Ga", 0.6667, 0.3333, 0.1128], ["Ga", 0.8333, 0.6667, 0.1128], ["Ga", 0.8333, 0.1667, 0.1128], ["N", 0.1667, 0.6667, 0.1267], ["N", 0.3333, 1.0, 0.1267], ["N", 0.1667, 0.1667, 0.1267], ["N", 0.3333, 0.5, 0.1267], ["N", 0.5, 0.8333, 0.1267], ["N", 0.5, 0.3333, 0.1267], ["N", 0.6667, 0.6667, 0.1267], ["N", 0.8333, 1.0, 0.1267], ["N", 0.6667, 0.1667, 0.1267], ["N", 0.8333, 0.5, 0.1267], ["N", 0.0, 0.8333, 0.1267], ["N", 1.0, 0.3333, 0.1267], ["Ga", 0.1667, 0.6667, 0.1691], ["Ga", 0.3333, 1.0, 0.1691], ["Ga", 0.1667, 0.1667, 0.1691], ["Ga", 0.3333, 0.5, 0.1691], ["Ga", 0.5, 0.8333, 0.1691], ["Ga", 0.5, 0.3333, 0.1691], ["Ga", 0.6667, 0.6667, 0.1691], ["Ga", 0.8333, 1.0, 0.1691], ["Ga", 0.6667, 0.1667, 0.1691], ["Ga", 0.8333, 0.5, 0.1691], ["Ga", 0.0, 0.8333, 0.1691], ["Ga", 1.0, 0.3333, 0.1691], ["N", 0.0, 0.5, 0.183], ["N", 0.1667, 0.8333, 0.183], ["N", 0.0, 0.0, 0.183], ["N", 0.1667, 0.3333, 0.183], ["N", 0.3333, 0.6667, 0.183], ["N", 0.3333, 0.1667, 0.183], ["N", 0.5, 0.5, 0.183], ["N", 0.6667, 0.8333, 0.183], ["N", 0.5, 0.0, 0.183], ["N", 0.6667, 0.3333, 0.183], ["N", 0.8333, 0.6667, 0.183], ["N", 0.8333, 0.1667, 0.183], ["Ga", 0.0, 0.5, 0.2255], ["Ga", 0.1667, 0.8333, 0.2255], ["Ga", 0.0, 0.0, 0.2255], ["Ga", 0.1667, 0.3333, 0.2255], ["Ga", 0.3333, 0.6667, 0.2255], ["Ga", 0.3333, 0.1667, 0.2255], ["Ga", 0.5, 0.5, 0.2255], ["Ga", 0.6667, 0.8333, 0.2255], ["Ga", 0.5, 0.0, 0.2255], ["Ga", 0.6667, 0.3333, 0.2255], ["Ga", 0.8333, 0.6667, 0.2255], ["Ga", 0.8333, 0.1667, 0.2255], ["N", 0.1667, 0.6667, 0.2394], ["N", 0.3333, 1.0, 0.2394], ["N", 0.1667, 0.1667, 0.2394], ["N", 0.3333, 0.5, 0.2394], ["N", 0.5, 0.8333, 0.2394], ["N", 0.5, 0.3333, 0.2394], ["N", 0.6667, 0.6667, 0.2394], ["N", 0.8333, 1.0, 0.2394], ["N", 0.6667, 0.1667, 0.2394], ["N", 0.8333, 0.5, 0.2394], ["N", 0.0, 0.8333, 0.2394], ["N", 1.0, 0.3333, 0.2394], ["H", 0.3333, 1.0, 0.2616], ["H", 0.1667, 0.1667, 0.2616], ["H", 0.3333, 0.5, 0.2616], ["H", 0.5, 0.8333, 0.2616], ["H", 0.6667, 0.6667, 0.2616], ["H", 0.6667, 0.1667, 0.2616], ["H", 0.8333, 0.5, 0.2616], ["H", 0.0, 0.8333, 0.2616], ["H", 1.0, 0.3333, 0.2616], ["Ti", 0.4751, 0.3474, 0.9333], ["B", 0.6132, 0.6732, 0.8502], ["O", 0.8547, 0.6654, 0.8078], ["O", 0.9763, 0.5977, 0.7503], ["O", 0.8101, 0.6306, 0.9575], ["O", 0.5587, 0.6622, 0.7077], ["O", 0.1145, 0.8458, 0.7797], ["O", 0.8412, 0.4557, 0.7963], ["O", 0.5905, 0.0117, 0.9036], ["O", 0.0352, 0.0454, 0.6478], ["Ti", 0.5383, 0.0759, 0.8181], ["Ti", 0.8288, 0.4669, 0.9375], ["O", 0.6465, 0.1105, 0.7564], ["O", 0.7691, 0.301, 0.9119], ["O", 0.1188, 0.2888, 0.7542], ["O", 0.8461, 0.3933, 0.6908], ["O", 0.6758, 0.8847, 0.6481], ["O", 0.1576, 0.8767, 0.96], ["O", 0.9171, 0.3142, 0.7574], ["Ti", 0.794, 0.7942, 0.8148], ["O", 0.5576, 0.8603, 0.7476], ["B", 0.1625, 0.2351, 0.8375], ["O", 0.0195, 0.0364, 0.9608], ["O", 0.5442, 0.083, 0.8576], ["O", 0.381, 0.0486, 0.7385], ["O", 0.3237, 0.4164, 0.7055], ["Ti", 0.9979, 0.6343, 0.6649], ["O", 0.6171, 0.1378, 0.699], ["O", 0.4722, 0.1866, 0.9164], ["Ti", 0.5187, 0.0049, 0.7278], ["Ti", 0.6787, 0.4519, 0.8184], ["O", 0.8701, 0.6521, 0.6459], ["O", 0.2803, 0.0475, 0.6839], ["O", 0.7197, 0.4258, 0.8536], ["O", 0.8377, 0.1796, 0.9608], ["O", 0.9643, 0.3883, 0.8563], ["B", 0.1377, 0.1782, 0.6494], ["O", 0.1409, 0.3254, 0.961], ["O", 0.2462, 0.8174, 0.7097], ["O", 0.0477, 0.1351, 0.8517], ["Ti", 0.1128, 0.4574, 0.8327], ["O", 0.4704, 0.9833, 0.6472], ["O", 0.8237, 0.1785, 0.6524], ["O", 0.127, 0.2958, 0.6467], ["O", 0.1071, 0.5463, 0.6895], ["Ti", 0.0104, 0.0833, 0.8893], ["O", 0.4589, 0.4725, 0.9614], ["O", 0.8733, 0.0527, 0.7587], ["Ti", 0.9676, 0.1028, 0.7245], ["O", 0.4031, 0.8835, 0.8116], ["O", 0.7212, 0.8119, 0.8506], ["O", 0.1622, 0.7915, 0.65], ["Ti", 0.1206, 0.6358, 0.7221], ["O", 0.2418, 0.5289, 0.9069], ["O", 0.5092, 0.0294, 0.9608], ["O", 0.3606, 0.3725, 0.9133], ["O", 0.0702, 0.2421, 0.9087], ["Ti", 0.7544, 0.3094, 0.7689], ["Ti", 0.2175, 0.9718, 0.7195], ["B", 0.5125, 0.9818, 0.8786], ["O", 0.6594, 0.3217, 0.9596], ["O", 0.5038, 0.8851, 0.6949], ["B", 0.3683, 0.2226, 0.814], ["O", 0.6347, 0.6011, 0.8281], ["O", 0.2247, 0.5796, 0.7425], ["O", 0.704, 0.3909, 0.7419], ["Ti", 0.1486, 0.9657, 0.8094], ["O", 0.6486, 0.3134, 0.6477], ["O", 0.9729, 0.6847, 0.7021], ["Ti", 0.5015, 0.4983, 0.6871], ["O", 0.2242, 0.1849, 0.8177], ["O", 0.684, 0.045, 0.8093], ["O", 0.4471, 0.5417, 0.7596], ["O", 0.3118, 0.614, 0.9626], ["O", 0.6602, 0.4972, 0.9208], ["O", 0.6778, 0.5035, 0.6949], ["Ti", 0.654, 0.3165, 0.6853], ["Ti", 0.2929, 0.4759, 0.9398], ["O", 0.0883, 0.0304, 0.7245], ["Ti", 0.5955, 0.1486, 0.9318], ["B", 0.3431, 0.1804, 0.674], ["Ti", 0.9726, 0.1668, 0.9428], ["O", 0.6904, 0.8071, 0.7848], ["O", 0.3471, 0.6952, 0.6483], ["Ti", 0.2793, 0.4509, 0.7401], ["O", 0.1209, 0.6291, 0.8117], ["O", 0.4903, 0.7447, 0.9158], ["Ti", 0.8411, 0.4094, 0.8788], ["O", 0.964, 0.4908, 0.9609], ["O", 0.1145, 0.013, 0.905], ["Ti", 0.8082, 0.5745, 0.7258], ["O", 0.3196, 0.1792, 0.9602], ["O", 0.7337, 0.741, 0.922], ["O", 0.9931, 0.4808, 0.6431], ["O", 0.2841, 0.2043, 0.6485], ["Ti", 0.1716, 0.0245, 0.9427], ["O", 0.2522, 0.6193, 0.8518], ["O", 0.9709, 0.9398, 0.8119], ["O", 0.6273, 0.2536, 0.8017], ["Ti", 0.9942, 0.648, 0.7893], ["Ti", 0.5924, 0.7016, 0.7458], ["Ti", 0.3784, 0.661, 0.8849], ["Ti", 0.6865, 0.0023, 0.6749], ["Ti", 0.3521, 0.832, 0.6682], ["O", 0.0629, 0.363, 0.7981], ["Ti", 0.7008, 0.9805, 0.7743], ["O", 0.4975, 0.6179, 0.8664], ["O", 0.0143, 0.2586, 0.701], ["O", 0.4552, 0.2868, 0.6865], ["Ti", 0.6683, 0.8645, 0.9251], ["O", 0.4958, 0.5204, 0.6496], ["O", 0.6705, 0.8761, 0.9626], ["B", 0.0301, 0.3206, 0.7705], ["O", 0.9203, 0.5553, 0.9023], ["O", 0.7537, 0.6781, 0.7437], ["O", 0.4756, 0.3495, 0.8171], ["O", 0.2145, 0.3716, 0.8422], ["B", 0.7287, 0.6284, 0.9334], ["O", 0.3627, 0.0978, 0.8075], ["O", 0.3995, 0.8495, 0.8728], ["O", 0.8508, 0.0197, 0.9127], ["Ti", 0.9688, 0.3464, 0.6744], ["O", 0.8068, 0.0039, 0.7016], ["O", 0.1626, 0.869, 0.8395], ["Ti", 0.2679, 0.7833, 0.836]]}, "structure_after_r2scan": {"lattice_angstrom": [[9.567, 5.524, 0.0], [-9.567, 5.524, 0.0], [0.0, 0.0, 46.064]], "sites_fractional": [["Ga", 0.998, 0.4967, 0.6051], ["Ga", 0.1655, 0.8298, 0.6099], ["Ga", 0.0005, 0.0012, 0.609], ["Ga", 0.1646, 0.3361, 0.6071], ["Ga", 0.3342, 0.6686, 0.6089], ["Ga", 0.3314, 0.1704, 0.6074], ["Ga", 0.501, 0.5026, 0.6108], ["Ga", 0.6664, 0.836, 0.609], ["Ga", 0.4997, 0.9989, 0.6082], ["Ga", 0.6677, 0.3316, 0.6087], ["Ga", 0.8342, 0.6649, 0.6083], ["Ga", 0.8332, 0.1659, 0.6116], ["N", 0.1672, 0.6666, 0.5941], ["N", 0.3304, 0.0012, 0.5962], ["N", 0.167, 0.1691, 0.5937], ["N", 0.3343, 0.5014, 0.5958], ["N", 0.4999, 0.8333, 0.5941], ["N", 0.5005, 0.3353, 0.596], ["N", 0.6679, 0.6684, 0.5961], ["N", 0.8355, 0.0023, 0.5956], ["N", 0.6675, 0.1645, 0.5953], ["N", 0.83, 0.4973, 0.5937], ["N", 0.0019, 0.8353, 0.5957], ["N", 0.9962, 0.3282, 0.5941], ["Ga", 0.1676, 0.6673, 0.5523], ["Ga", 0.3326, 0.9998, 0.5531], ["Ga", 0.1664, 0.1667, 0.5521], ["Ga", 0.3338, 0.5006, 0.5531], ["Ga", 0.5002, 0.8333, 0.5525], ["Ga", 0.5005, 0.3342, 0.5531], ["Ga", 0.6668, 0.6672, 0.5533], ["Ga", 0.8338, 0.0011, 0.5533], ["Ga", 0.6676, 0.1664, 0.5531], ["Ga", 0.8323, 0.4995, 0.552], ["Ga", 0.0007, 0.834, 0.5531], ["Ga", 0.9987, 0.3314, 0.5522], ["N", 0.0, 0.5, 0.5388], ["N", 0.1667, 0.8333, 0.5388], ["N", 0.0, 0.0, 0.5388], ["N", 0.1667, 0.3333, 0.5388], ["N", 0.3333, 0.6667, 0.5388], ["N", 0.3333, 0.1667, 0.5388], ["N", 0.5, 0.5, 0.5388], ["N", 0.6667, 0.8333, 0.5388], ["N", 0.5, 0.0, 0.5388], ["N", 0.6667, 0.3333, 0.5388], ["N", 0.8333, 0.6667, 0.5388], ["N", 0.8333, 0.1667, 0.5388], ["Ga", 0.0, 0.5, 0.4963], ["Ga", 0.1667, 0.8333, 0.4963], ["Ga", 0.0, 0.0, 0.4963], ["Ga", 0.1667, 0.3333, 0.4963], ["Ga", 0.3333, 0.6667, 0.4963], ["Ga", 0.3333, 0.1667, 0.4963], ["Ga", 0.5, 0.5, 0.4963], ["Ga", 0.6667, 0.8333, 0.4963], ["Ga", 0.5, 0.0, 0.4963], ["Ga", 0.6667, 0.3333, 0.4963], ["Ga", 0.8333, 0.6667, 0.4963], ["Ga", 0.8333, 0.1667, 0.4963], ["N", 0.1667, 0.6667, 0.4824], ["N", 0.3333, 1.0, 0.4824], ["N", 0.1667, 0.1667, 0.4824], ["N", 0.3333, 0.5, 0.4824], ["N", 0.5, 0.8333, 0.4824], ["N", 0.5, 0.3333, 0.4824], ["N", 0.6667, 0.6667, 0.4824], ["N", 0.8333, 1.0, 0.4824], ["N", 0.6667, 0.1667, 0.4824], ["N", 0.8333, 0.5, 0.4824], ["N", 0.0, 0.8333, 0.4824], ["N", 1.0, 0.3333, 0.4824], ["Ga", 0.1667, 0.6667, 0.44], ["Ga", 0.3333, 1.0, 0.44], ["Ga", 0.1667, 0.1667, 0.44], ["Ga", 0.3333, 0.5, 0.44], ["Ga", 0.5, 0.8333, 0.44], ["Ga", 0.5, 0.3333, 0.44], ["Ga", 0.6667, 0.6667, 0.44], ["Ga", 0.8333, 1.0, 0.44], ["Ga", 0.6667, 0.1667, 0.44], ["Ga", 0.8333, 0.5, 0.44], ["Ga", 0.0, 0.8333, 0.44], ["Ga", 1.0, 0.3333, 0.44], ["N", 0.0, 0.5, 0.4261], ["N", 0.1667, 0.8333, 0.4261], ["N", 0.0, 0.0, 0.4261], ["N", 0.1667, 0.3333, 0.4261], ["N", 0.3333, 0.6667, 0.4261], ["N", 0.3333, 0.1667, 0.4261], ["N", 0.5, 0.5, 0.4261], ["N", 0.6667, 0.8333, 0.4261], ["N", 0.5, 0.0, 0.4261], ["N", 0.6667, 0.3333, 0.4261], ["N", 0.8333, 0.6667, 0.4261], ["N", 0.8333, 0.1667, 0.4261], ["Ga", 0.0, 0.5, 0.3836], ["Ga", 0.1667, 0.8333, 0.3836], ["Ga", 0.0, 0.0, 0.3836], ["Ga", 0.1667, 0.3333, 0.3836], ["Ga", 0.3333, 0.6667, 0.3836], ["Ga", 0.3333, 0.1667, 0.3836], ["Ga", 0.5, 0.5, 0.3836], ["Ga", 0.6667, 0.8333, 0.3836], ["Ga", 0.5, 0.0, 0.3836], ["Ga", 0.6667, 0.3333, 0.3836], ["Ga", 0.8333, 0.6667, 0.3836], ["Ga", 0.8333, 0.1667, 0.3836], ["N", 0.1667, 0.6667, 0.3697], ["N", 0.3333, 1.0, 0.3697], ["N", 0.1667, 0.1667, 0.3697], ["N", 0.3333, 0.5, 0.3697], ["N", 0.5, 0.8333, 0.3697], ["N", 0.5, 0.3333, 0.3697], ["N", 0.6667, 0.6667, 0.3697], ["N", 0.8333, 1.0, 0.3697], ["N", 0.6667, 0.1667, 0.3697], ["N", 0.8333, 0.5, 0.3697], ["N", 0.0, 0.8333, 0.3697], ["N", 1.0, 0.3333, 0.3697], ["H", 0.3333, 1.0, 0.3475], ["H", 0.1667, 0.1667, 0.3475], ["H", 0.3333, 0.5, 0.3475], ["H", 0.5, 0.8333, 0.3475], ["H", 0.6667, 0.6667, 0.3475], ["H", 0.6667, 0.1667, 0.3475], ["H", 0.8333, 0.5, 0.3475], ["H", 0.0, 0.8333, 0.3475], ["H", 1.0, 0.3333, 0.3475], ["Ga", 0.0001, 0.4995, 0.0006], ["Ga", 0.1673, 0.8355, 0.9996], ["Ga", 0.0012, 0.0018, 0.0019], ["Ga", 0.1679, 0.3353, 0.0006], ["Ga", 0.3327, 0.6638, 0.0001], ["Ga", 0.3361, 0.169, 0.0005], ["Ga", 0.4974, 0.4977, 0.0003], ["Ga", 0.6654, 0.8349, 0.0013], ["Ga", 0.5008, 0.0001, 0.0001], ["Ga", 0.6683, 0.3293, 0.0002], ["Ga", 0.8312, 0.6622, 0.9991], ["Ga", 0.8335, 0.1675, 0.0009], ["N", 0.1668, 0.6688, 0.0132], ["N", 0.3339, 0.001, 0.014], ["N", 0.1691, 0.1685, 0.0145], ["N", 0.3332, 0.4982, 0.0151], ["N", 0.497, 0.832, 0.0141], ["N", 0.5032, 0.3332, 0.0139], ["N", 0.6663, 0.6662, 0.0129], ["N", 0.8347, 0.0008, 0.0145], ["N", 0.6679, 0.1649, 0.0148], ["N", 0.8322, 0.4989, 0.0143], ["N", 0.9966, 0.8311, 0.0132], ["N", 0.0012, 0.334, 0.0145], ["Ga", 0.1668, 0.6672, 0.0559], ["Ga", 0.3336, 0.0002, 0.0562], ["Ga", 0.1676, 0.1677, 0.0566], ["Ga", 0.3332, 0.4996, 0.0567], ["Ga", 0.4991, 0.8332, 0.0563], ["Ga", 0.5006, 0.3333, 0.0562], ["Ga", 0.6668, 0.6663, 0.0559], ["Ga", 0.8336, 0.0005, 0.0567], ["Ga", 0.6668, 0.1665, 0.0566], ["Ga", 0.8329, 0.4997, 0.0563], ["Ga", 0.9993, 0.8325, 0.056], ["Ga", 0.0004, 0.3335, 0.0565], ["N", 0.0, 0.5, 0.0703], ["N", 0.1667, 0.8333, 0.0703], ["N", 0.0, 0.0, 0.0703], ["N", 0.1667, 0.3333, 0.0703], ["N", 0.3333, 0.6667, 0.0703], ["N", 0.3333, 0.1667, 0.0703], ["N", 0.5, 0.5, 0.0703], ["N", 0.6667, 0.8333, 0.0703], ["N", 0.5, 0.0, 0.0703], ["N", 0.6667, 0.3333, 0.0703], ["N", 0.8333, 0.6667, 0.0703], ["N", 0.8333, 0.1667, 0.0703], ["Ga", 0.0, 0.5, 0.1128], ["Ga", 0.1667, 0.8333, 0.1128], ["Ga", 0.0, 0.0, 0.1128], ["Ga", 0.1667, 0.3333, 0.1128], ["Ga", 0.3333, 0.6667, 0.1128], ["Ga", 0.3333, 0.1667, 0.1128], ["Ga", 0.5, 0.5, 0.1128], ["Ga", 0.6667, 0.8333, 0.1128], ["Ga", 0.5, 0.0, 0.1128], ["Ga", 0.6667, 0.3333, 0.1128], ["Ga", 0.8333, 0.6667, 0.1128], ["Ga", 0.8333, 0.1667, 0.1128], ["N", 0.1667, 0.6667, 0.1267], ["N", 0.3333, 1.0, 0.1267], ["N", 0.1667, 0.1667, 0.1267], ["N", 0.3333, 0.5, 0.1267], ["N", 0.5, 0.8333, 0.1267], ["N", 0.5, 0.3333, 0.1267], ["N", 0.6667, 0.6667, 0.1267], ["N", 0.8333, 1.0, 0.1267], ["N", 0.6667, 0.1667, 0.1267], ["N", 0.8333, 0.5, 0.1267], ["N", 0.0, 0.8333, 0.1267], ["N", 1.0, 0.3333, 0.1267], ["Ga", 0.1667, 0.6667, 0.1691], ["Ga", 0.3333, 1.0, 0.1691], ["Ga", 0.1667, 0.1667, 0.1691], ["Ga", 0.3333, 0.5, 0.1691], ["Ga", 0.5, 0.8333, 0.1691], ["Ga", 0.5, 0.3333, 0.1691], ["Ga", 0.6667, 0.6667, 0.1691], ["Ga", 0.8333, 1.0, 0.1691], ["Ga", 0.6667, 0.1667, 0.1691], ["Ga", 0.8333, 0.5, 0.1691], ["Ga", 0.0, 0.8333, 0.1691], ["Ga", 1.0, 0.3333, 0.1691], ["N", 0.0, 0.5, 0.183], ["N", 0.1667, 0.8333, 0.183], ["N", 0.0, 0.0, 0.183], ["N", 0.1667, 0.3333, 0.183], ["N", 0.3333, 0.6667, 0.183], ["N", 0.3333, 0.1667, 0.183], ["N", 0.5, 0.5, 0.183], ["N", 0.6667, 0.8333, 0.183], ["N", 0.5, 0.0, 0.183], ["N", 0.6667, 0.3333, 0.183], ["N", 0.8333, 0.6667, 0.183], ["N", 0.8333, 0.1667, 0.183], ["Ga", 0.0, 0.5, 0.2255], ["Ga", 0.1667, 0.8333, 0.2255], ["Ga", 0.0, 0.0, 0.2255], ["Ga", 0.1667, 0.3333, 0.2255], ["Ga", 0.3333, 0.6667, 0.2255], ["Ga", 0.3333, 0.1667, 0.2255], ["Ga", 0.5, 0.5, 0.2255], ["Ga", 0.6667, 0.8333, 0.2255], ["Ga", 0.5, 0.0, 0.2255], ["Ga", 0.6667, 0.3333, 0.2255], ["Ga", 0.8333, 0.6667, 0.2255], ["Ga", 0.8333, 0.1667, 0.2255], ["N", 0.1667, 0.6667, 0.2394], ["N", 0.3333, 1.0, 0.2394], ["N", 0.1667, 0.1667, 0.2394], ["N", 0.3333, 0.5, 0.2394], ["N", 0.5, 0.8333, 0.2394], ["N", 0.5, 0.3333, 0.2394], ["N", 0.6667, 0.6667, 0.2394], ["N", 0.8333, 1.0, 0.2394], ["N", 0.6667, 0.1667, 0.2394], ["N", 0.8333, 0.5, 0.2394], ["N", 0.0, 0.8333, 0.2394], ["N", 1.0, 0.3333, 0.2394], ["H", 0.3333, 1.0, 0.2616], ["H", 0.1667, 0.1667, 0.2616], ["H", 0.3333, 0.5, 0.2616], ["H", 0.5, 0.8333, 0.2616], ["H", 0.6667, 0.6667, 0.2616], ["H", 0.6667, 0.1667, 0.2616], ["H", 0.8333, 0.5, 0.2616], ["H", 0.0, 0.8333, 0.2616], ["H", 1.0, 0.3333, 0.2616], ["Ti", 0.4826, 0.3396, 0.9332], ["B", 0.6556, 0.6594, 0.8474], ["O", 0.9621, 0.7241, 0.816], ["O", 0.9868, 0.5807, 0.7505], ["O", 0.8165, 0.6197, 0.959], ["O", 0.5828, 0.6577, 0.7088], ["O", 0.1523, 0.8269, 0.7782], ["O", 0.8297, 0.4724, 0.7955], ["O", 0.5942, 0.9807, 0.9055], ["O", 0.0425, 0.0465, 0.6481], ["Ti", 0.5518, 0.0499, 0.8188], ["Ti", 0.8368, 0.4585, 0.9385], ["O", 0.6668, 0.1063, 0.7574], ["O", 0.7872, 0.2903, 0.9133], ["O", 0.1441, 0.3018, 0.7555], ["O", 0.854, 0.3805, 0.692], ["O", 0.6767, 0.8758, 0.6476], ["O", 0.1609, 0.8708, 0.9605], ["O", 0.9377, 0.3211, 0.7608], ["Ti", 0.8382, 0.7984, 0.8125], ["O", 0.5827, 0.8565, 0.7479], ["B", 0.1633, 0.1896, 0.841], ["O", 0.0306, 0.039, 0.9612], ["O", 0.5544, 0.0509, 0.8585], ["O", 0.3992, 0.0388, 0.7378], ["O", 0.3385, 0.4167, 0.7058], ["Ti", 0.0025, 0.6352, 0.6644], ["O", 0.6323, 0.1292, 0.6992], ["O", 0.4927, 0.1836, 0.9163], ["Ti", 0.5399, 0.9995, 0.7285], ["Ti", 0.6711, 0.4092, 0.8222], ["O", 0.8741, 0.6539, 0.6463], ["O", 0.2908, 0.0412, 0.6833], ["O", 0.7295, 0.3942, 0.8568], ["O", 0.8461, 0.1718, 0.9607], ["O", 0.9937, 0.384, 0.8595], ["B", 0.1461, 0.1785, 0.65], ["O", 0.156, 0.3305, 0.9597], ["O", 0.2466, 0.8068, 0.7078], ["O", 0.0356, 0.0948, 0.8521], ["Ti", 0.1331, 0.4253, 0.8345], ["O", 0.4785, 0.9827, 0.6477], ["O", 0.8312, 0.1701, 0.6526], ["O", 0.1368, 0.2973, 0.6473], ["O", 0.1173, 0.5262, 0.6915], ["Ti", 0.0068, 0.0593, 0.8906], ["O", 0.4692, 0.4713, 0.961], ["O", 0.8979, 0.0616, 0.7575], ["Ti", 0.9724, 0.0815, 0.722], ["O", 0.4312, 0.8598, 0.81], ["O", 0.7594, 0.8002, 0.8482], ["O", 0.1667, 0.7898, 0.6497], ["Ti", 0.1303, 0.6257, 0.7224], ["O", 0.256, 0.5166, 0.9037], ["O", 0.5155, 0.0229, 0.9611], ["O", 0.3708, 0.3641, 0.9128], ["O", 0.077, 0.2262, 0.9073], ["Ti", 0.7687, 0.3041, 0.7701], ["Ti", 0.2339, 0.9656, 0.7193], ["B", 0.5262, 0.95, 0.8793], ["O", 0.6697, 0.3123, 0.96], ["O", 0.5104, 0.8765, 0.6952], ["B", 0.3738, 0.1794, 0.819], ["O", 0.6843, 0.5899, 0.8252], ["O", 0.2513, 0.593, 0.7432], ["O", 0.7101, 0.3699, 0.7416], ["Ti", 0.1489, 0.9186, 0.8103], ["O", 0.6597, 0.31, 0.6479], ["O", 0.9771, 0.6682, 0.7025], ["Ti", 0.5153, 0.4929, 0.6878], ["O", 0.2333, 0.1314, 0.8264], ["O", 0.7058, 0.0329, 0.8098], ["O", 0.4644, 0.5402, 0.7614], ["O", 0.318, 0.6201, 0.9619], ["O", 0.6703, 0.4918, 0.9217], ["O", 0.6885, 0.4917, 0.696], ["Ti", 0.6635, 0.3073, 0.6856], ["Ti", 0.3203, 0.4937, 0.9387], ["O", 0.0993, 0.0155, 0.7244], ["Ti", 0.6088, 0.1393, 0.9324], ["B", 0.3522, 0.1754, 0.6742], ["Ti", 0.9904, 0.1725, 0.9429], ["O", 0.721, 0.8047, 0.784], ["O", 0.3488, 0.6915, 0.6484], ["Ti", 0.2996, 0.4588, 0.7406], ["O", 0.1357, 0.5977, 0.8115], ["O", 0.5013, 0.692, 0.9167], ["Ti", 0.8636, 0.3999, 0.8808], ["O", 0.9741, 0.4859, 0.9614], ["O", 0.1189, 0.9968, 0.9056], ["Ti", 0.8187, 0.5574, 0.7272], ["O", 0.3303, 0.1746, 0.9597], ["O", 0.7591, 0.7408, 0.9229], ["O", 0.9988, 0.4817, 0.6443], ["O", 0.2916, 0.2022, 0.6492], ["Ti", 0.1772, 0.0185, 0.9431], ["O", 0.2932, 0.5892, 0.8468], ["O", 0.999, 0.9521, 0.8041], ["O", 0.6496, 0.2366, 0.8039], ["Ti", 0.0175, 0.6329, 0.7905], ["Ti", 0.6132, 0.6948, 0.7469], ["Ti", 0.4072, 0.6307, 0.8819], ["Ti", 0.6949, 0.9948, 0.6746], ["Ti", 0.3607, 0.8308, 0.6687], ["O", 0.0595, 0.3195, 0.802], ["Ti", 0.726, 0.9761, 0.7743], ["O", 0.5406, 0.6004, 0.8638], ["O", 0.0187, 0.2404, 0.701], ["O", 0.4642, 0.2794, 0.6872], ["Ti", 0.6737, 0.848, 0.9254], ["O", 0.5083, 0.5157, 0.6502], ["O", 0.667, 0.8607, 0.9625], ["B", 0.0449, 0.3096, 0.7728], ["O", 0.9298, 0.5476, 0.9037], ["O", 0.7696, 0.6622, 0.7465], ["O", 0.4763, 0.3107, 0.8232], ["O", 0.2217, 0.3275, 0.8451], ["B", 0.7416, 0.6225, 0.9343], ["O", 0.3798, 0.0681, 0.8078], ["O", 0.4267, 0.8135, 0.8717], ["O", 0.8542, 0.0082, 0.9145], ["Ti", 0.9818, 0.3426, 0.6755], ["O", 0.8085, 0.9816, 0.7012], ["O", 0.2042, 0.8473, 0.8416], ["Ti", 0.2942, 0.7535, 0.8338]]}, "definitions": "The barrier for holes is the channel's valence edge less the insulator's, and that for electrons is the insulator's conduction edge less the channel's. By our own rule, the glass's valence edge passes over one filled level for every 20 anions, which in oxides usually puts it 0.2 to 0.7 eV under the highest, and with nitrogen can put it further. Its conduction edge passes over up to as many empty levels that are spread over fewer than ten atoms.", "run_times": ["r²SCAN and HSE06 on the channel's crystal (4 atoms): 11 s on 16 vCPUs (Intel Xeon).", "melt, quench and vibrations of the glass with PET-MAD, 6 runs (116 atoms): 1,890 to 2,376 s each on 4 vCPUs (AMD EPYC).", "r²SCAN relaxation of the glass in the DFT code, 6 runs (116 atoms): 326 to 930 s each on 16 vCPUs (AMD EPYC, Intel Xeon).", "levels of the glass in the DFT code, once with HSE06 and twice with dielectric-dependent PBE0, 6 runs (116 atoms): 415 to 1,456 s each on 16 vCPUs (AMD EPYC, Intel Xeon).", "melt and quench of the insulator on the channel with PET-MAD, 10 runs (293 atoms): 709 to 2,145 s each on 16 vCPUs (AMD EPYC, Intel Xeon).", "r²SCAN relaxation of the stack in the DFT code, 10 runs (383 atoms): 518 to 871 s each on 16 vCPUs (AMD EPYC, Intel Xeon)."]}